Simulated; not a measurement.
{"formula": "Cr4OF11", "space_group": "P1", "property": "relaxed structure and formation energy", "method": {"name": "r²SCAN+U (U = 1 eV on Cr)", "program": "dft", "known_error": "On oxides and halides with a U in our tests, it missed measured formation enthalpies by 0.03 eV per atom and volumes by 1% on average. Its competing phases and elements may have used any of our builds. Put on one zero, their energies agreed within 0.13 meV per atom in nine of ten, but about one magnetic run in fifty ended in another state."}, "notes": ["A learned potential took the relaxation's first steps, and DFT finished it. No distortion of lower symmetry was looked for, except any that an order of spins or orbitals brings, so the crystal may be unstable against one.", "The hull is built from a list of measured and predicted phases of these elements, in the same method. Most of those were relaxed by a learned potential and then loosely by DFT, which in a few left the potential's cell as it was.", "The energies of the metals with a U, and of O₂, F₂ and Cl₂, each have a shift that is fitted to measured formation enthalpies.", "In our tests on fluorides of Cr and Co, the method favoured the metal's higher valence by about 0.2 eV per metal atom, which bears on the energy above the hull.", "A label such as Cr1 counts that element's sites, in the structure's order.", "The formation energy is relative to Cr's fitted energy, O₂'s fitted energy and F₂'s fitted energy.", "In our tests on five chlorides and bromides, the gap in r²SCAN with a U was up to 1.5 eV too narrow. We have tested no fluoride, whose gap may be several eV too narrow.", "r²SCAN+U can choose the wrong magnetic order, or give one to a crystal that really has none."], "caution": "Some of these results are doubtful; see the notes after them.", "structure": {"cell": {"a": 4.883, "b": 5.219, "c": 7.2, "alpha": 84.87, "beta": 90.08, "gamma": 89.17}, "sites": [["Cr", "1a", 0, 0, 0], ["Cr", "1a", 0.0088, 0.9868, 0.5024], ["Cr", "1a", 0.5084, 0.4866, 0.5024], ["Cr", "1a", 0.5254, 0.4747, 0.0004], ["O", "1a", 0.8239, 0.2988, 0.9364], ["F", "1a", 0.1407, 0.9884, 0.752], ["F", "1a", 0.1892, 0.3053, 0.437], ["F", "1a", 0.2029, 0.6772, 0.0607], ["F", "1a", 0.3241, 0.1704, 0.0697], ["F", "1a", 0.329, 0.8067, 0.4337], ["F", "1a", 0.3792, 0.4891, 0.7527], ["F", "1a", 0.6419, 0.4821, 0.2527], ["F", "1a", 0.6882, 0.1665, 0.5719], ["F", "1a", 0.698, 0.7987, 0.9368], ["F", "1a", 0.8278, 0.6684, 0.5668], ["F", "1a", 0.8755, 0.9841, 0.2521]], "relaxed_in": "r²SCAN+U (U = 1 eV on Cr)", "before_relaxation": {"source": "a calculated one from the Alexandria database", "space_group": "P1", "cell": {"a": 5.051, "b": 5.332, "c": 7.398, "alpha": 85.74, "beta": 89.98, "gamma": 89.14}, "sites": [["Cr", "1a", 0, 0, 0], ["Cr", "1a", 0.0086, 0.9878, 0.502], ["Cr", "1a", 0.5083, 0.4876, 0.502], ["Cr", "1a", 0.5225, 0.4775, 0.0004], ["O", "1a", 0.8199, 0.2975, 0.9392], ["F", "1a", 0.1299, 0.9876, 0.7516], ["F", "1a", 0.1943, 0.3015, 0.4426], ["F", "1a", 0.2056, 0.6829, 0.0562], ["F", "1a", 0.3183, 0.1774, 0.0637], ["F", "1a", 0.3237, 0.8027, 0.438], ["F", "1a", 0.3888, 0.4904, 0.7522], ["F", "1a", 0.6315, 0.4826, 0.2523], ["F", "1a", 0.6934, 0.1727, 0.5674], ["F", "1a", 0.701, 0.7965, 0.9422], ["F", "1a", 0.8225, 0.6742, 0.5606], ["F", "1a", 0.8856, 0.9874, 0.2519]]}}, "values": {"formation_energy_eV_per_atom": -2.891, "energy_above_hull_meV_per_atom": 30, "band_gap_eV": 0.93, "density_g_per_cm3": 3.93, "volume_Å3_per_atom": 11.42, "magnetic_order": "ferromagnetic", "kind_of_order_is_decided_in_this_method": false, "net_moment_μB_per_formula_unit": 11.0, "dimensions_of_bonding": 3, "is_polar": true, "nearest_neighbours_Å": {"Cr–O": 1.79, "Cr–F": 1.9}, "neighbours": {"Cr1 and Cr4": "1 O at 1.79 Å and 5 F at 1.90 to 1.96 Å [CrOF₅ octahedron, angles 86 to 93°]", "Cr2 and Cr3": "6 F at 1.90 to 1.92 Å [CrF₆ octahedron]", "O": "2 Cr at 1.79 Å (140° apart)", "F1, F2, F3, F4, F5, F6, F7, F8, F9, F10 and F11": "2 Cr at 1.90 to 1.96 Å (138 to 145° apart)"}, "shortest_distances_of_other_pairs_Å": {"Cr–Cr": 3.37}, "lowest_mixture_of_other_formulas": [{"formula": "CrF3", "space_group": "R-3c", "share_of_atoms": 0.917, "formation_energy_eV_per_atom": -3.044, "structure_is_from": "the Materials Project"}, {"formula": "Cr5O12", "space_group": "Pbcn", "share_of_atoms": 0.071, "formation_energy_eV_per_atom": -1.84, "structure_is_from": "the Materials Project"}, {"formula": "O2", "share_of_atoms": 0.013}], "energy_above_that_mixture_meV_per_atom": 30}, "notes_on_the_results": {"notes": ["Through their 1 O and 5 F, Cr1 and Cr4 each share corners with 6 Cr (Cr–O/F–Cr 139 to 145°). Through their 6 F, Cr2 and Cr3 each share corners with 6 Cr (Cr–F–Cr 138 to 143°).", "Another structure of this formula, one from the Materials Project in space group C2, lies 3 meV per atom below the crystal, which counts as a tie, and has nearly the same volume.", "The magnetic order is undecided, since the runs disagree on how the lowest states rank.", "Occupations of the d shells' natural orbitals, out of 1 for each spin, with U = 1 eV on Cr: Cr1, majority 0.97, 0.96, 0.79, 0.34, 0.25 and minority 0.24, 0.20, 0.11 × 2, 0.08; Cr2, majority 0.97 × 3, 0.24 × 2 and minority 0.19 × 2, 0.08 × 3; Cr3, majority 0.97 × 3, 0.24 × 2 and minority 0.19 × 2, 0.08 × 3; Cr4, majority 0.97, 0.96, 0.80, 0.34, 0.24 and minority 0.24, 0.20, 0.11 × 2, 0.08.", "The electrons with a U may settle in several states, and this is the lowest that a search found in this cell.", "Whether the band gap is direct is left open, since the calculated cell is nearly 2 copies of a smaller one, whose bands it folds together."]}, "run_times": {"relaxation_and_ground_state": ["The learned potential PET-OMat, first guess at the structure, which DFT may not use (16 atoms): 12 s on 4 vCPUs (AMD EPYC).", "r²SCAN+U single point, 44 runs (spin-polarised): from 9 s (16 atoms, 64 k-points, light settings) to 1.7 min (32 atoms, 108 k-points) on 16 vCPUs, summing to 15 min.", "r²SCAN+U single point, 3 runs (16 atoms, light settings): from 19 s (32 k-points, spin-polarised) to 27 s (64 k-points) on 4 vCPUs (AMD EPYC), summing to 68 s.", "r²SCAN+U search for the lowest filling of the orbitals, 2 runs (16 atoms, 18 k-points, spin-polarised, light settings): 24 to 59 s each on 4 vCPUs (AMD EPYC).", "r²SCAN+U relaxation, 5 runs (spin-polarised): from 33 s (16 atoms, 90 k-points, 7 steps) to 90 s (32 atoms, 48 k-points, 12 steps) on 16 vCPUs (AMD EPYC), summing to 5.3 min.", "r²SCAN+U single point with band energies, 2 runs (16 atoms, 210 k-points, spin-polarised): 30 s (bands at 59 k-points) and 74 s (bands at 335 k-points) on 16 vCPUs (AMD EPYC).", "Together these used 6.2 vCPU-hours."]}}